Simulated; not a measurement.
{"formula": "ZnPdPt2O6", "space_group": "Cmmm", "property": "surface energy and band edges", "of": {"face": "(1 1 0)", "terminations": ["2 O, with ZnPt at 0.90 Å beneath it as cut", "O, with PdPt at 0.48 Å beneath it as cut"]}, "method": {"name": "r²SCAN on a slab", "program": "dft"}, "notes": ["The cut breaks 5.2 Pd–O (1.97 Å), 5.2 Pt–O (2.04 Å) and 5.2 Zn–O (2.42 Å) bonds per nm², for the two new faces together.", "The slab's two sides differ, so its energy and stress are their means, and any pair of numbers is in the order of the terminations.", "The slab is bare and stoichiometric. A learned potential (PET-OMat) chose its cut.", "The values leave out spin–orbit coupling.", "The remaining notes are on the crystal's structure and ground state.", "The gap of an oxide of Zn, Cd, In or tetravalent Sn in r²SCAN is often half the real one."], "caution": "Some of these results are doubtful; see the notes after them.", "values": {"mean_surface_energy_J_per_m2": null, "ionisation_energy_eV": null, "electron_affinity_eV": null}, "structure": {"cell": {"a": 7.097, "b": 9.95, "c": 3.156}, "sites": [["Zn", "2a", 0, 0, 0], ["Pd", "2b", 0.5, 0, 0], ["Pt", "4f", 0.25, 0.25, 0.5], ["O", "4j", 0, 0.1494, 0.5], ["O", "8p", 0.2108, 0.3719, 0]], "relaxed_in": "r²SCAN", "starting_structure": "a calculated one, made by putting other elements into a structure from the Materials Project or the Crystallography Open Database and relaxing it with the learned potential PET-OMat", "slab": {"atoms": 40, "thickness_A": 23.1, "surface_cell": {"a": 3.16, "b": 6.11, "gamma": 90.0}}}, "ground_state": {"method": "r²SCAN", "program": "dft", "energy_above_hull_meV_per_atom": 0, "magnetic_order": "none"}, "notes_on_the_results": {"notes": ["As cut, the slab has an electric field inside, from a polar cut or from charge that passes between its sides, and it wasn't relaxed. Another termination of this face needn't have one. Such a field tilts a slab's levels, and makes its energy depend on its thickness. So its figures are unreliable, and none is given as a value."], "on_the_method": {"known_error": "None applies, since it gives no value."}}, "run_times": {"this_property": ["The learned potential PET-OMat, first guess at the structure, which DFT may not use (10 atoms): 9 s on 4 vCPUs (Intel Xeon).", "The learned potential PET-OMat, screening and relaxations of candidate slabs, 3 runs (at most 128 atoms): from 1.7 min (1 face) to 9.3 min (13 faces) on 16 vCPUs (AMD EPYC), summing to 13 min.", "r²SCAN relaxation in a fixed cell (40 atoms, 9 k-points, cell with vacuum, 6 steps): 53 s on 4 vCPUs (Intel Xeon Platinum 8488C).", "r²SCAN single point, 3 runs: from 7 s (10 atoms, 325 k-points) to 57 s (40 atoms, 25 k-points, cell with vacuum) on 4 vCPUs, summing to 1.9 min.", "r²SCAN relaxation in a fixed cell, 5 runs (cell with vacuum): from 25 s (60 atoms, 9 k-points, 5 steps) to 2.4 min (80 atoms, 16 k-points, 6 steps) on 16 vCPUs (Intel Xeon), summing to 5.8 min.", "r²SCAN single point, 10 runs: from 5 s (20 atoms, 150 k-points) to 2.5 min (40 atoms, 162 k-points, cell with vacuum) on 16 vCPUs, summing to 9.0 min.", "r²SCAN single point, 3 runs: from 11 s (10 atoms, 140 k-points) to 41 s (40 atoms, 9 k-points, cell with vacuum) on 4 vCPUs (Intel Xeon), summing to 79 s.", "r²SCAN single point with band energies, 3 runs (cell with vacuum): from 59 s (60 atoms, 25 k-points, bands at 13 k-points) to 1.8 min (80 atoms, 25 k-points, bands at 20 k-points) on 16 vCPUs (Intel Xeon), summing to 4.5 min.", "r²SCAN single point with band energies, 2 runs (10 atoms, bands at 1 k-point): 8 s (105 k-points) and 10 s (150 k-points) on 4 vCPUs (Intel Xeon).", "HSE06 single point with band energies (10 atoms, 150 k-points, bands at 3 k-points): 13 s on 16 vCPUs (Intel Xeon 6975P-C).", "HSE06 single point, 3 runs (9 k-points, cell with vacuum): from 85 s (40 atoms) to 3.0 min (60 atoms) on 16 vCPUs (Intel Xeon), summing to 6.8 min.", "Together these used 11 vCPU-hours.", "These runs were for 4 cuts of its faces together."]}}